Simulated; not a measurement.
{"formula": "NiPtPoO6", "space_group": "P4_2nm", "property": "magnetic ground state among collinear orders", "method": {"name": "r²SCAN+U (U = 2.4 eV on Ni)", "program": "dft", "known_error": "On oxides and halides with a U in our tests, it told rightly whether a magnet has a net moment or is an antiferromagnet in 158 of 184, missed measured ordered moments by 0.3 μB on average, and gave an order to 10 of 11 that really have none."}, "notes": ["The moments are spins alone, and a site's is that within a sphere whose radius is about 0.4 of its atom's shortest bond.", "The values with spin–orbit coupling rest on a further run, with no atom moved and the spins started along c. All the others leave it out.", "Nearly all the compounds of Po from which the hull is built are copies of like elements' compounds, so a missing competing phase is likelier than usual."], "caution": "Some of these results are doubtful; see the notes after them.", "structure": {"cell": {"a": 4.676, "c": 9.525}, "sites": [["Ni", "2a", 0, 0, 0], ["Pt", "2a", 0, 0, 0.335], ["Po", "2a", 0, 0, 0.6695], ["O", "4c", 0.1988, 0.1988, 0.8393], ["O", "4c", 0.1942, 0.1942, 0.4946], ["O", "4c", 0.1843, 0.1843, 0.1688]], "relaxed_in": "r²SCAN+U (U = 2.4 eV on Ni)", "starting_structure": "a guess, made by putting other elements into another crystal's structure, with its cell estimated from like compounds, by learned potentials and a fit to DFT's volumes"}, "values": {"magnetic_order": "antiferromagnetic", "kind_of_order_is_decided_in_this_method": true, "net_moment_μB_per_formula_unit": 0.0, "site_moments_μB": {"Ni": [1.64, -1.64]}, "with_spin_orbit": {"sizes_of_spin_moments_μB": {"Ni": 1.64}}, "without_it_on_the_same_k_points": {"sizes_of_spin_moments_μB": {"Ni": 1.64}}, "list_of_orders": [{"order": "the ground state's order (spins opposed in half of the Ni–Ni pairs at 4.68 Å and half at 5.80 Å)", "energy_meV_per_magnetic_atom": -27}, {"order": "spins opposed in all of the Ni–Ni pairs at 4.68 Å and half at 5.80 Å", "energy_meV_per_magnetic_atom": -22}, {"order": "spins opposed in none of the Ni–Ni pairs at 4.68 Å and all at 5.80 Å", "energy_meV_per_magnetic_atom": -17.5}, {"order": "spins opposed in none of the Ni–Ni pairs at 4.68 Å and half at 5.80 Å", "energy_meV_per_magnetic_atom": -9.0}, {"order": "parallel spins", "energy_meV_per_magnetic_atom": 0}]}, "ground_state": {"method": "r²SCAN+U", "program": "dft", "energy_above_hull_meV_per_atom": 20}, "notes_on_the_results": {"notes": ["By their coarse meshes of k-points, the list's energies can be several meV off.", "Spins are opposed in half of the Ni–Ni pairs at 4.68 Å and in half at 5.80 Å. The spins form (100) layers 2.3 Å apart, two up and two down.", "This is the lowest state found from 11 collinear starts. The list's distances and energies, per Ni, are from rougher runs with fewer k-points, on the structure relaxed from parallel spins. With the two compared states relaxed and with the full k-points, this state lies 26 meV per Ni below parallel spins. The list leaves out further states, from −14.1 up.", "The electrons with a U may settle in several states, and this is the lowest that a search found in this cell.", "The crystal comes out as a metal with its U, which suits insulators: a U favours moments, and an order of charges or orbitals that would open a gap can be missed.", "Spin–orbit coupling takes the ground state's density of states at the Fermi level from 0.13 to 0.23 per eV per atom."]}}